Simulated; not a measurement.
{"formula": "Ti3NbN4", "space_group": "Pm-3m", "property": "phonon-limited electrical resistivity", "method": {"name": "Harmonic phonons and their coupling to the electrons by linear response in r²SCAN, without spin–orbit coupling, and then the Boltzmann equation, whose result our own script scales to the converged plasma energy", "program": "dft", "known_error": "In our tests it gave 0.35 to 1.6 times the measured resistivities of 37 compounds, and typically 0.85 times."}, "notes": ["The resistivity is the ordered model's. Scattering by disorder is left out, and can far outweigh the phonons', so the disordered alloy's may be many times higher.", "The mesh of phonons stands for a supercell 13 Å wide. The electrons' smearing of 0.4 eV, with which the phonons were calculated, can hide a weak charge-density wave.", "In our tests on 20 superconductors, λ in r²SCAN was typically 1.5 times the value inferred from experiment."], "caution": "Some of these results are doubtful; see the notes after them.", "values": {"resistivity_300K_microohm_cm": 26, "resistivity_rise_300K_percent_per_K": 0.39, "resistivity_77K_microohm_cm": 3.2, "resistivity_of_8nm_wire_along_best_of_three_axes_300K_microohm_cm": 30, "current_weighted_mean_free_path_300K_nm": 2.3, "drude_lifetime_300K_fs": 2.7, "electronic_thermal_conductivity_by_wiedemann_franz_300K_W_per_m_K": 28, "plasma_energy_eV": 8.4, "root_mean_square_fermi_speed_1e6_m_per_s": 0.78, "states_of_both_spins_at_fermi_level_per_eV_per_atom": 0.43, "electron_phonon_coupling_lambda": 1.21, "transport_electron_phonon_coupling": 1.79, "phonon_energy_below_which_half_of_the_transport_coupling_lies_meV": 20, "phonon_energy_below_which_half_of_the_resistivity_at_77K_lies_meV": 17}, "structure": {"cell": {"a": 4.285}, "sites": [["Ti", "3c", 0, 0.5, 0.5], ["Nb", "1a", 0, 0, 0], ["N", "1b", 0.5, 0.5, 0.5], ["N", "3d", 0.5, 0, 0]], "relaxed_in": "r²SCAN", "starting_structure": "an ordered model of a disordered alloy, made by putting other elements into a structure from the Materials Project or the Crystallography Open Database and relaxing it with the learned potential PET-OMat"}, "ground_state": {"method": "r²SCAN", "program": "dft", "energy_above_hull_meV_per_atom": 61, "magnetic_order": "none"}, "notes_on_the_results": {"notes": ["In μΩ cm, the resistivity is 1207 times the transport coupling, λ_tr, over the square of the plasma energy in eV, times 0.91 for how fully 300 K excites the phonons, and times 0.92 for the rest: the current favours the states that scatter least, and the bands change within kT of the Fermi level. The rise with temperature and the value at 77 K are by Ziman's formula, which at 77 K lay 10 to 80% above the full Boltzmann equation in our tests.", "The mean free path is so short that a real crystal's resistivity would begin to saturate, below the value given. The wire is a square one along an edge of the cubic cell, whose walls scatter every electron diffusely. Wires in other directions may differ: in our two tests on cubic metals, they gave up to 7% more in NiAl, and about twice as much in ReO₃.", "The mean free path isn't scaled to the converged plasma energy, and its convergence with the mesh for the Fermi surface wasn't checked. With an eighth of the points on the mesh for the Fermi surface, the resistivity comes out within 1%, and the wire's differs by 2%. The full mesh's density of states is within 3% of the converged one. The phonons' own mesh wasn't refined. The phonons were calculated directly at none of the wavevectors that would double the primitive cell, so an instability there could be missed."]}, "run_times": {"this_property": ["r²SCAN single point, 2 runs (8 atoms): 5 s (108 k-points) and 6 s (1,024 k-points) on 4 vCPUs (AMD EPYC).", "r²SCAN relaxation (8 atoms, 500 k-points, 3 steps): 7 s on 4 vCPUs (AMD EPYC).", "r²SCAN DFPT electron–phonon coupling with its ground state, Boltzmann resistivity and Eliashberg equations (8 atoms, 9×9×9 k-mesh, 3×3×3 q-mesh, 20×20×20 fine k- and q-mesh): 28 min on 60 vCPUs (Intel Xeon).", "Together these used 28 vCPU-hours."]}}